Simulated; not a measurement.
{"formula": "Ta2Au", "space_group": "I4/mmm", "property": "Bader charges", "method": {"name": "r²SCAN, with Bader's analysis of the density", "program": "our DFT code", "known_error": "In our tests on over 100 crystals, our DFT code's and VASP's mean charges of an element differed by 0.01 e in the median, and by about 0.3 e at most, in perchlorates, where our DFT code's match a calculation with all the electrons."}, "notes": ["A Bader charge is not an oxidation state: in a salt it's usually smaller, and in an alloy it also counts how the atoms share the space.", "Our own script averages the atoms' charges, and gives any maximum of the density on a bond between two like atoms of a non-metal or metalloid to those atoms.", "Electrons between the atoms, as in an electride, count as an atom's unless the density has a maximum there.", "The values leave out spin–orbit coupling."], "values": {"mean_charges_e": {"Ta": 0.49, "Au": -0.98}, "mean_basin_volumes_Å3": {"Ta": 16.4, "Au": 19.8}}, "structure": {"cell": {"a": 2.818, "c": 13.269}, "sites": [["Ta", "4e", 0, 0, 0.3348], ["Au", "2a", 0, 0, 0]], "relaxed_in": "r²SCAN", "starting_structure": "a calculated one from the Alexandria database"}, "ground_state": {"method": "r²SCAN", "program": "our DFT code", "energy_above_hull_meV_per_atom": 42, "magnetic_order": "none"}, "notes_on_the_results": {"notes": ["The remaining notes are on the crystal's structure and ground state.", "Another structure of this formula, one from OQMD in space group Fmmm, lies 10 meV per atom below the crystal."]}, "run_times": {"this_property": ["Our DFT code, r²SCAN single point with Bader charges (3 atoms, 4,608 k-points): 11 s on 4 vCPUs (AMD EPYC)."]}}